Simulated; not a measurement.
{"title": "H₂O breaking the Si–Ge back bond of (*Ge)(*GeH)(*Si)Si(OH), on Si₀.₅Ge₀.₅(100), with OH on each dimer's Si and H on its Ge, on alternate sides of the row, at site 2", "sort": "cleavage of a back bond", "process": "chemical etching, by neutral molecules or atoms in a vacuum, with no ions, light or solvent", "equation": "(*Ge)(*GeH)(*Si)Si(OH) + H₂O(g) → (*GeH)(*Si)Si(OH)₂ + *GeH", "notation": "A star marks an atom that is bound to the rest of the solid, a dot a dangling bond, and (g) one molecule or atom in the gas.", "surface": "Si₀.₅Ge₀.₅(100), with OH on each dimer's Si and H on its Ge, on alternate sides of the row.", "molecules": ["H₂O, water"], "series": [{"series": "A molecule breaks one of a surface atom's bonds (the proton's relay: none; the surface: Si₀.₅Ge₀.₅(100), with OH on each dimer's Si and H on its Ge, on alternate sides of the row; the site: 2; the bond: to *Ge (a back bond); the atom's end groups: (OH); the atom's bonds to the solid: 3)", "what_changes": "the etchant", "here": "H₂O"}, {"series": "A molecule breaks one of a surface atom's bonds (the etchant: H₂O; the surface: Si₀.₅Ge₀.₅(100), with OH on each dimer's Si and H on its Ge, on alternate sides of the row; the site: 2; the bond: to *Ge (a back bond); the atom's end groups: (OH); the atom's bonds to the solid: 3)", "what_changes": "the proton's relay", "here": "none"}, {"series": "A molecule breaks one of a surface atom's bonds (the etchant: H₂O; the proton's relay: none; the surface: Si₀.₅Ge₀.₅(100), with OH on each dimer's Si and H on its Ge, on alternate sides of the row; the site: 2; the atom's end groups: (OH); the atom's bonds to the solid: 3; the kind of bond: one to the solid)", "what_changes": "the bond", "here": "to *Ge (a back bond)"}, {"series": "A molecule breaks one of a surface atom's bonds (the etchant: H₂O; the proton's relay: none; the atom's end groups: (OH); the atom's bonds to the solid: 3; the kind of bond: one to the solid)", "what_changes": "the surface and its site, and where an atom has unlike bonds the one that breaks", "here": "Si₀.₅Ge₀.₅(100), with OH on each dimer's Si and H on its Ge, on alternate sides of the row; site 2; (*Ge)(*GeH)(*Si)Si(OH); bond to *Ge (a back bond)"}], "method": {"slab": "The slab was cut from the bulk crystal, with 7 atomic layers and an H-capped back. The lowest 2 layers and their H are held. The best arrangements from annealing with the learned potential PET-MAD-S were at most 0.01 eV lower in DFT. For this record DFT relaxed all but the 32 held atoms of the slab's 84 (Ge₂₈Si₂₈H₂₄O₄), in a periodic cell of 11.07 by 11.07 Å at 90° (1.22 nm²) that is 25 Å high. The cell's sides and the held atoms' places were set beforehand, with our DFT code, another plane-wave PAW code.", "dft": "Plane-wave PAW DFT in VASP 6.6.1, with a cutoff of 500 eV, a 2×2 mesh of k-points shifted from Γ by 0.5 and 0.5 of a step, Gaussian smearing of 0.01 eV and a dipole correction. Each gas is one molecule in a box, at the same cutoff. The PAW datasets are VASP's Ge_GW, Ge_d, H_GW, O_GW_new and Si, whose projectors are applied in real space on slabs. Of an element's two, the one with the d shell as valence is for its atoms in the bonds that the search named, those that leave, those bound to N, O or F before the step, and a gas's. Structures were converged on r²SCAN+rVV10's own forces, to 0.03 eV/Å unless a doubt says otherwise, by our optimiser, in which a learned potential only chooses the next point. Each energy is then a single point from a fresh start, with its total moment held at a whole number. Where a closed shell on a slab had orbitals that polarise easily, or a narrow gap, a start with opposed moments was tried too, and a triplet if that won, if the gap was narrow or, in r²SCAN+rVV10, if one atom had filled and empty levels close together. A molecule with a small gap was tried at other total moments. Other methods began from r²SCAN+rVV10's moments, and on a slab kept an open shell's total. The lowest state is given, and that search can miss a lower one. The values in HSE06-D3(BJ), rev-vdW-DF2 and RPBE are such single points on r²SCAN+rVV10's structures, and not those methods' own minima or saddles. RPBE has no dispersion term, so can put a state that dispersion binds, as it does a large adsorbed molecule, far too high. Short launches in RPBE start each run, seed its spins, and print the charges of r²SCAN+rVV10's orbitals, which they then hold still. Their energies and forces, of which VASP can warn, aren't used. HSE06's exact exchange is on VASP's coarser grid (PRECFOCK = Fast), which by an estimate puts about 1% of such cases off by 0.02 to 0.05 eV, or over 10% of a small value.", "search": "Paths were searched with the potential PET-MAD (PET-MAD-S 1.6, learned from r²SCAN without spin), with D3(BJ) added. From 1 choice of reacting atoms it relaxed 162 poses with the bonds half made, tried to climb from 12 of them to saddles, and drove the bonds from 16 other starts, and found 28 paths, repeats included. 4 of the lowest paths were then tried in DFT. The record gives one that runs downhill from the gas if there is one, and otherwise the lowest, preferring those without side reactions. Each saddle has a negative curvature in DFT, and was followed down on both sides. A lower path, or another reaction altogether, may exist. Any barrier between the gas and the path's start wasn't searched for in DFT. Beside those counts, a second search from 25 new starts, with another learned potential, offered DFT two further paths. The path that is given came from it. The lowest product was also sought by a second search, from new starts.", "clusters": "A value “on a cluster” is the slab's in HSE06-D3(BJ), plus the named method's less HSE06-D3(BJ)'s on H18Ge6O2Si3, which is cut from each structure around the reacting atoms, with H on its 13 cut bonds. A gas is its own cluster. Those runs are PySCF's, all-electron and scalar-relativistic (X2C), with density fitting and no counterpoise correction. The functionals are in x2c-TZVPPall with added diffuse functions, and the VV10 and rVV10 terms are evaluated on densities that were converged without them. Whatever the cluster leaves out, such as most of a molecule's binding by dispersion, stays the hybrid's. As a test of the cut, the change from r²SCAN+rVV10 to HSE06-D3(BJ) in the barrier differs by 0.00 eV between cluster and slab, or 0% of that value. In six steps of deposition, ωB97M-V's values on a cluster lay a mean 0.07 eV (6%) from its values on the whole slab in our DFT code, mostly binding more, and 0.19 eV (25%) for one adsorption.", "zero_point_terms": "They are harmonic, from the vibrations of 14 atoms at and around the reacting bonds, with all the others held. DFT's are from central differences of 0.03 Å, which soften the turning of an X–H, so that a free H₂'s or HF's reads up to about 200i cm⁻¹. "}, "known_errors": ["Where 17 saddles from the same search were set against experiments, mostly for small molecules on silicon and metals, r²SCAN+rVV10's energy from the gas was off by 0.38 eV on average (70% of their mean size), and too low in 16. Against seven measured activation energies of eliminations from silanes, halodisilanes and germanes in the gas, r²SCAN+rVV10 with zero-point terms was off by 0.18 eV on average (8%), and missed our mark on the changes between like reactions (0.28 eV off, or about 100% of their mean size). On those molecules ωB97M-V (7%) and CCSD(T) (5%) met our marks. The highest step of one atom's removal didn't predict the measured activation energies of eight whole etches of Si and SiO₂, and missed our mark. Three of those, all by halogens or their atoms, had a stage for which no path to a stable product was found, and the other five were off by 0.8 eV on average (about 80%). These checks, and any counts of repeated searches, are from calculations in our DFT code, another code. The quickest 26 of 28 steps that were searched afresh in both codes had the same sort of outcome, though in one a search found only a part of the path. Their r²SCAN+rVV10 barriers and other energies differed by a mean 0.018 eV (under 2%), and by at most 0.05 eV but for two reaction energies (0.13 and 0.28 eV), whose searches probably found different products. The other 2 weren't compared.", "In a random 44 steps with a whole barrier, a harder search from another seed moved that by a mean 0.04 eV (3%), and lowered no highest saddle by over 0.05 eV, but in two it found only a barrier 0.3 or 0.5 eV (5 or 48%) higher. Of eight with a partial or stray path, it lowered one by 1.05 eV (75% of those barriers' mean). Of 11 with no barrier, it gave a saddle in one. ", "Energies are electronic ones, extrapolated to no smearing, with no zero-point, thermal or entropy terms and no spin–orbit coupling. They hold for this slab and coverage, and the slab's size wasn't varied for this case."], "doubts": ["The alloy is one random arrangement, with each layer half Ge and every dimer Si–Ge, whereas Ge gathers at a real face."], "reacting_bonds": {"mechanism_searched": "The reacting Si atom gains OH, and the Ge atom from which it parts gains H.", "site_and_mechanism": "directly", "bonds_to_form": ["Si49–O85", "Ge41–H86"], "bonds_to_break": ["O85–H86", "Si49–Ge41"]}, "outcome": "One saddle was found on the path.", "values": [{"quantity": "barrier", "definition": "The energy of the saddle less that of the adsorbed complex. The path itself starts 0.04 eV above the latter, and no barrier between those two was calculated.", "eV": {"r²SCAN+rVV10": 1.54, "HSE06-D3(BJ)": 1.61, "rev-vdW-DF2": 1.48, "RPBE": 1.65, "ωB97M-V on a cluster": 1.6}, "agreement": "The slab's 3 methods with dispersion span 0.13 eV, or 8% of r²SCAN+rVV10's value.", "zero_point_term_to_add_eV": {"r²SCAN+rVV10": -0.04}}, {"quantity": "saddle's energy from the gas", "definition": "The energy of the saddle less that of the reactants apart. It's negative where the saddle lies below the gas's level.", "eV": {"r²SCAN+rVV10": 0.84, "HSE06-D3(BJ)": 0.96, "rev-vdW-DF2": 0.82, "RPBE": 1.39, "ωB97M-V on a cluster": 0.97}, "agreement": "The slab's 3 methods with dispersion agree on the sign, and span 0.14 eV, or 17% of r²SCAN+rVV10's value. RPBE, without dispersion, has the same sign as r²SCAN+rVV10.", "zero_point_term_to_add_eV": {"r²SCAN+rVV10": 0.07}}, {"quantity": "reverse barrier", "definition": "The energy of the saddle less that of the path's end.", "eV": {"r²SCAN+rVV10": 1.18, "HSE06-D3(BJ)": 1.1, "rev-vdW-DF2": 1.03, "RPBE": 1.09, "ωB97M-V on a cluster": 1.27}, "agreement": "The slab's 3 methods with dispersion span 0.15 eV, or 13% of r²SCAN+rVV10's value.", "zero_point_term_to_add_eV": {"r²SCAN+rVV10": 0.04}}, {"quantity": "adsorption energy", "definition": "The energy of the adsorbed complex less that of the reactants apart. It's negative where the gas binds, before it reacts. Only places near the reacting sites were searched.", "eV": {"r²SCAN+rVV10": -0.7, "HSE06-D3(BJ)": -0.65, "rev-vdW-DF2": -0.66, "RPBE": -0.26, "ωB97M-V on a cluster": -0.63}, "agreement": "The slab's 3 methods with dispersion agree on the sign, and span 0.05 eV, or 7% of r²SCAN+rVV10's value. RPBE, without dispersion, has the same sign as r²SCAN+rVV10.", "zero_point_term_to_add_eV": {"r²SCAN+rVV10": 0.11}}, {"quantity": "reaction energy", "definition": "The energy of the path's end less that of the reactants apart. It's negative where the step releases energy. The product is the minimum in which this path ends, and may not be the lowest.", "eV": {"r²SCAN+rVV10": -0.34, "HSE06-D3(BJ)": -0.14, "rev-vdW-DF2": -0.21, "RPBE": 0.3, "ωB97M-V on a cluster": -0.3}, "agreement": "The slab's 3 methods with dispersion agree on the sign, and span 0.20 eV, or 59% of r²SCAN+rVV10's value. RPBE, without dispersion, has the opposite sign to r²SCAN+rVV10.", "zero_point_term_to_add_eV": {"r²SCAN+rVV10": 0.04}}, {"quantity": "reaction energy to the lowest product found", "definition": "The same equation's energy, to the lowest product of a separate search over sites and conformers, which a learned potential proposed and DFT relaxed. No path to that product was calculated. This case's series take this value. Its route or site: directly. In it Ge41 is bonded to H86, Ge36, Ge33 and Ge56; Si49 is bonded to O85, O73, Ge52 and Si42; O85 is bonded to H87 and Si49; H86 is bonded to Ge41.", "eV": {"r²SCAN+rVV10": -0.42, "HSE06-D3(BJ)": -0.23, "rev-vdW-DF2": -0.28, "RPBE": 0.23}, "agreement": "The slab's 3 methods with dispersion agree on the sign, and span 0.19 eV, or 45% of r²SCAN+rVV10's value. RPBE, without dispersion, has the opposite sign to r²SCAN+rVV10."}], "rate_constants": {"about": "log₁₀ of rates in s⁻¹ over one saddle at one site, by harmonic transition-state theory. Each takes its method's energies, and r²SCAN+rVV10's quantum vibrations of the atoms that the zero-point terms cover, with those under 50 cm⁻¹ raised to that. The spread is that of the methods with dispersion. It isn't the whole error, since tunnelling, other paths, anharmonic motion and the other atoms' entropy are left out. None is given where a barrier is too low for the theory, or from a molecule that the method binds by under 3kT. They haven't been checked against measurements, and aren't rates of growth or etching.", "tables": [{"of": "From the gas over the saddle. It's for a free site and an ideal gas at 1 Torr, and holds while adsorbed molecules mostly desorb again. None is given where they would mostly fill the site.", "rates": [{"celsius": 25, "log10_per_second": {"r²SCAN+rVV10": -13.4, "HSE06-D3(BJ)": -15.4, "rev-vdW-DF2": -13.0, "RPBE": -22.6, "ωB97M-V on a cluster": -15.6}, "spread_in_decades": 2.6}, {"celsius": 250, "log10_per_second": {"r²SCAN+rVV10": -7.1, "HSE06-D3(BJ)": -8.3, "rev-vdW-DF2": -6.9, "RPBE": -12.4, "ωB97M-V on a cluster": -8.4}, "spread_in_decades": 1.5}, {"celsius": 600, "log10_per_second": {"r²SCAN+rVV10": -3.7, "HSE06-D3(BJ)": -4.4, "rev-vdW-DF2": -3.6, "RPBE": -6.9, "ωB97M-V on a cluster": -4.5}, "spread_in_decades": 0.9}]}, {"of": "From the adsorbed complex over the saddle. The molecule can desorb instead, so this doesn't rank gases by how readily they react.", "rates": [{"celsius": 25, "log10_per_second": {"r²SCAN+rVV10": -13.2, "HSE06-D3(BJ)": -14.5, "rev-vdW-DF2": -12.2, "RPBE": -15.1, "ωB97M-V on a cluster": -14.3}, "spread_in_decades": 2.3}, {"celsius": 250, "log10_per_second": {"r²SCAN+rVV10": -2.5, "HSE06-D3(BJ)": -3.2, "rev-vdW-DF2": -1.9, "RPBE": -3.5, "ωB97M-V on a cluster": -3.1}, "spread_in_decades": 1.3}, {"celsius": 600, "log10_per_second": {"r²SCAN+rVV10": 3.3, "HSE06-D3(BJ)": 2.8, "rev-vdW-DF2": 3.6, "RPBE": null, "ωB97M-V on a cluster": 2.9}, "spread_in_decades": 0.8}]}, {"of": "Backwards from the path's end over the saddle.", "rates": [{"celsius": 25, "log10_per_second": {"r²SCAN+rVV10": -7.9, "HSE06-D3(BJ)": -6.6, "rev-vdW-DF2": -5.4, "RPBE": -6.4, "ωB97M-V on a cluster": -9.5}, "spread_in_decades": 4.1}, {"celsius": 250, "log10_per_second": {"r²SCAN+rVV10": 1.0, "HSE06-D3(BJ)": 1.7, "rev-vdW-DF2": 2.4, "RPBE": 1.8, "ωB97M-V on a cluster": 0.1}, "spread_in_decades": 2.3}, {"celsius": 600, "log10_per_second": {"r²SCAN+rVV10": 5.7, "HSE06-D3(BJ)": 6.1, "rev-vdW-DF2": 6.5, "RPBE": 6.2, "ωB97M-V on a cluster": 5.1}, "spread_in_decades": 1.4}]}]}, "states": {"about": "All of these are r²SCAN+rVV10's, unless a key names another method. An atom's number is its place in the cell, and a bonded neighbour is any atom within about 1.3 times the sum of the covalent radii, which at a saddle can be a mere contact. Energies count from the surface before the step, with any arriving gas far away. An imaginary wavenumber is from DFT's curvature along a direction that the optimiser's model gave, so its size is roughly a lower limit. Stiff vibrations are the harmonic ones above 1300 cm⁻¹, of the atoms around the reacting bonds alone. A slab's gap and edges are those of the whole thin slab at its k-points, surface states and underside included, so they aren't the material's own. Those points omit Γ, so they can overstate even the slab's gap, and serve only to compare states. Where a molecule has no bound empty level, its LUMO is a state of its box. The dipole is the whole cell's, and is positive where its positive end is on top. Bader's charges are left out where their basins were doubtful, and on a slab with covalent bonds between like atoms, where their signs can mislead. Hirshfeld's are on another scale, and are usually several times smaller. ", "in_order": [{"state": "the surface before the step", "is": "a minimum", "lengths_Å": {"Si49–Ge41": 2.39}, "stiff_vibrations_per_cm": [2053, 2065, 3800], "bonded_neighbours_Å": {"Ge41": "Si49 2.39, Ge36 2.44, Ge56 2.45, Ge33 2.45", "Si49": "O73 1.66, Si42 2.36, Ge41 2.39, Ge52 2.47"}, "hirshfeld_charges_e": {"Ge41": -0.01, "Si49": 0.17}, "gap_eV": {"r²SCAN+rVV10": 1.49, "HSE06-D3(BJ)": 1.89}, "band_edges_from_the_vacuum_eV": {"r²SCAN+rVV10": {"highest_filled": -4.72, "lowest_empty": -3.24}, "HSE06-D3(BJ)": {"highest_filled": -4.99, "lowest_empty": -3.1}}, "dipole_e_Å": 0.22}, {"state": "the arriving gas", "is": "a molecule of H₂O", "lengths_Å": {"O85–H86": 0.96}, "stiff_vibrations_per_cm": [1629, 3778, 3882], "bonded_neighbours_Å": {"O85": "H86 0.96, H87 0.96", "H86": "O85 0.96"}, "hirshfeld_charges_e": {"O85": -0.31, "H86": 0.15}, "homo_lumo_gap_eV": {"r²SCAN+rVV10": 7.19, "HSE06-D3(BJ)": 7.95}}, {"state": "the adsorbed complex", "is": "a minimum off the path, the lowest that was found with the gas whole, which may lie at another site", "energy_eV": -0.7, "lengths_Å": {"O85–H86": 0.97, "O85–H74": 1.71, "H86–O76": 1.92}, "stiff_vibrations_per_cm": [1647, 2048, 2053, 3364, 3616, 3725], "bonded_neighbours_Å": {"H74": "O73 0.98", "O76": "H77 0.96, Si51 1.68", "O85": "H87 0.97, H86 0.97", "H86": "O85 0.97"}, "hirshfeld_charges_e": {"H74": 0.11, "O76": -0.27, "O85": -0.25, "H86": 0.12}, "gap_eV": {"r²SCAN+rVV10": 1.49, "HSE06-D3(BJ)": 1.89}, "dipole_e_Å": 0.11}, {"state": "the path's start", "is": "a minimum", "energy_eV": -0.66, "lengths_Å": {"Si49–O85": 3.79, "Ge41–H86": 5.03, "O85–H86": 0.97, "Si49–Ge41": 2.4}}, {"state": "the saddle", "is": "a saddle", "energy_eV": 0.84, "lengths_Å": {"Si49–O85": 1.84, "Ge41–H86": 2.11, "O85–H86": 1.03, "Si49–Ge41": 3.13}, "angles_deg": {"H86–O85–Si49": 100, "Ge41–Si49–O85": 69, "O85–H86–Ge41": 144, "Si49–Ge41–H86": 46}, "stiff_vibrations_per_cm": [1333, 1989, 2049, 2557, 3649, 3671], "bonded_neighbours_Å": {"Ge41": "Ge36 2.44, Ge33 2.45, Ge56 2.47", "Si49": "O73 1.67, O85 1.84, Si42 2.37, Ge52 2.43", "O85": "H87 0.97, H86 1.03, Si49 1.84", "H86": "O85 1.03"}, "hirshfeld_charges_e": {"Ge41": -0.09, "Si49": 0.26, "O85": -0.13, "H86": 0.1}, "gap_eV": {"r²SCAN+rVV10": 1.35, "HSE06-D3(BJ)": 1.72}, "dipole_e_Å": 0.39}, {"state": "the path's end", "is": "a minimum", "energy_eV": -0.34, "lengths_Å": {"Si49–O85": 1.65, "Ge41–H86": 1.53, "O85–H86": 2.25, "Si49–Ge41": 3.68}, "stiff_vibrations_per_cm": [2056, 2064, 2079, 3618, 3794], "bonded_neighbours_Å": {"Ge41": "H86 1.53, Ge36 2.41, Ge33 2.41, Ge56 2.42", "Si49": "O73 1.65, O85 1.65, Ge52 2.44, Si42 2.45", "O85": "H87 0.96, Si49 1.65", "H86": "Ge41 1.53"}, "hirshfeld_charges_e": {"Ge41": 0.04, "Si49": 0.31, "O85": -0.29, "H86": -0.07}, "gap_eV": {"r²SCAN+rVV10": 1.61, "HSE06-D3(BJ)": 2.01}, "dipole_e_Å": 0.16}]}, "structures": {"about": "Positions in Å of the reacting groups and the atoms that hold them, with the vacuum along +z. The minima and saddles are r²SCAN+rVV10's. The slab is periodic in its plane, so two bonded atoms may be printed a cell apart.", "the path's start": "Ge33 2.73 5.49 12.62; Ge36 5.54 2.77 12.40; Ge41 4.22 4.09 13.98; Si42 6.99 6.85 13.85; Si49 6.10 5.07 15.12; Ge52 7.80 3.30 15.16; Ge56 3.26 2.17 15.15; O73 5.81 5.63 16.68; O85 5.38 8.39 16.80; H86 4.42 8.26 16.79; H87 5.74 7.50 16.93", "the saddle": "Ge33 2.73 5.43 12.63; Ge36 5.52 2.83 12.43; Ge41 4.30 4.20 14.05; Si42 7.03 6.86 13.91; Si49 6.77 5.27 15.65; Ge52 7.91 3.17 15.19; Ge56 3.25 2.21 15.08; O73 7.57 5.72 17.05; O85 5.21 5.49 16.60; H86 4.54 5.02 15.98; H87 5.24 5.15 17.51", "the path's end": "Ge33 2.65 5.50 12.54; Ge36 5.55 2.77 12.35; Ge41 4.10 4.04 13.80; Si42 7.03 6.82 14.05; Si49 6.83 5.27 15.94; Ge52 7.94 3.21 15.25; Ge56 3.25 2.21 15.14; O73 7.80 5.77 17.18; O85 5.37 5.20 16.72; H86 5.03 5.03 14.50; H87 5.50 5.27 17.67"}, "run_times": ["search for the step's paths with the learned potential PET-MAD and D3(BJ) (87 atoms): 2,927 s on 16 vCPUs (AMD EPYC).", "starts for a second search with the learned potential PET-MAD and D3(BJ) (87 atoms): 278 s on 8 vCPUs (AMD EPYC).", "searches for saddles and their ends with a learned potential, and not DFT (87 atoms): 51 s on one shared H100.", "single points on a second search's paths with the learned potential PET-MAD and D3(BJ) (87 atoms): 83 s on 4 vCPUs (AMD EPYC).", "search for the lowest product with the learned potential PET-MAD and D3(BJ) (87 atoms): 299 s on 16 vCPUs (AMD EPYC).", "first guesses at the step's saddles with the learned potential PET-MAD and D3(BJ) (87 atoms): 395 s on 16 vCPUs (AMD EPYC).", "relaxations with a learned potential, and not DFT (87 atoms): 51 s on one shared H100.", "checks of the proposed structures with the learned potential PET-MAD and D3(BJ) (87 atoms): 25 s on 8 vCPUs (AMD EPYC).", "single points of a molecule or a capped cluster in HSE06-D3(BJ), ωB97M-V, r²SCAN+rVV10, in a triple-zeta basis, in PySCF, 4 runs (26 to 29 atoms): 302 to 443 s each on 16 vCPUs (Intel Xeon).", "single points of a molecule or a capped cluster in HSE06-D3(BJ), ωB97M-V, r²SCAN+rVV10, in a triple-zeta basis, in PySCF (3 atoms): 12 s on 8 vCPUs (AMD EPYC)."]}